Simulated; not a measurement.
{"formula": "Co3Al3Si", "space_group": "R-3m", "property": "Bader charges", "method": {"name": "r²SCAN, with Bader's analysis of the density", "program": "our DFT code", "known_error": "In our tests on over 100 crystals, our DFT code's and VASP's mean charges of an element differed by 0.01 e in the median, and by about 0.3 e at most, in perchlorates, where our DFT code's match a calculation with all the electrons."}, "notes": ["A Bader charge is not an oxidation state: in a salt it's usually smaller, and in an alloy it also counts how the atoms share the space.", "Our own script averages the atoms' charges, and gives any maximum of the density on a bond between two like atoms of a non-metal or metalloid to those atoms.", "Electrons between the atoms, as in an electride, count as an atom's unless the density has a maximum there.", "The remaining notes are on the crystal's structure and ground state.", "r²SCAN puts the magnetic metals Cr, Fe and Co too low in energy beside many of their compounds, so one that has been made can seem unstable, most of all where that element is among its competing phases.", "r²SCAN can give a metal moments that are too large, or that the real one lacks, and can choose the wrong order."], "structure": {"cell": {"a": 7.826, "c": 4.91}, "sites": [["Co", "9d", 0.5, 0, 0.5], ["Al", "9e", 0.5, 0, 0], ["Si", "3a", 0, 0, 0]], "relaxed_in": "r²SCAN", "starting_structure": "a calculated one from the Alexandria database"}, "values": {"mean_charges_e": {"Co": -1.91, "Al": 1.97, "Si": -0.18}, "mean_basin_volumes_Å3": {"Co": 18.2, "Al": 5.8, "Si": 14.9}}, "ground_state": {"method": "r²SCAN", "program": "our DFT code", "energy_above_hull_meV_per_atom": 93, "magnetic_order": "ferromagnetic"}, "run_times": {"this_property": ["Our DFT code, r²SCAN single point with Bader charges (7 atoms, 12×12×12 k-mesh, spin-polarised): 30 s on 16 vCPUs (AMD EPYC)."]}}